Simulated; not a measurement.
{"formula": "ScRu2In", "space_group": "P4/mmm", "property": "Bader charges", "method": {"name": "r²SCAN, with Bader's analysis of the density", "program": "our DFT code", "known_error": "In our tests on over 100 crystals, our DFT code's and VASP's mean charges of an element differed by 0.01 e in the median, and by about 0.3 e at most, in perchlorates, where our DFT code's match a calculation with all the electrons."}, "notes": ["A Bader charge is not an oxidation state: in a salt it's usually smaller, and in an alloy it also counts how the atoms share the space.", "Our own script averages the atoms' charges, and gives any maximum of the density on a bond between two like atoms of a non-metal or metalloid to those atoms.", "Electrons between the atoms, as in an electride, count as an atom's unless the density has a maximum there."], "caution": "The crystal's structure or ground state is in some doubt; see the notes after the results.", "structure": {"cell": {"a": 4.473, "c": 3.266}, "sites": [["Sc", "1a", 0, 0, 0], ["Ru", "2e", 0, 0.5, 0.5], ["In", "1c", 0.5, 0.5, 0]], "relaxed_in": "r²SCAN", "starting_structure": "a calculated one from the Alexandria database"}, "values": {"mean_charges_e": {"Sc": 1.54, "Ru": -0.92, "In": 0.3}, "mean_basin_volumes_Å3": {"Sc": 9.8, "Ru": 19.8, "In": 16.0}}, "ground_state": {"method": "r²SCAN", "program": "our DFT code", "energy_above_hull_meV_per_atom": 30, "magnetic_order": "ferromagnetic"}, "notes_on_the_results": {"notes": ["The remaining notes are on the crystal's structure and ground state.", "DFT often gives a metal weak moments that the real one lacks, so this one's may not be real.", "The ground state leaves out spin–orbit coupling, which is strong on Ru, and can change or remove the moments, and with them the order and any gap."]}, "run_times": {"this_property": ["Our DFT code, r²SCAN single point with Bader charges (4 atoms, 3,146 k-points, spin-polarised): 62 s on 4 vCPUs (AMD EPYC)."]}}